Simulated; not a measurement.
{"material": "amorphous Si₅₃Mg₄₇ oxynitride with 48% N", "family": "silicate glasses and oxynitrides", "design": {"base": "Si", "second": "Mg", "second_percent": 47, "third": null, "third_percent": 0, "fourth": null, "fourth_percent": 0, "nitrogen": 48}, "nominal_atomic_percent": {"Mg": 21.04, "N": 26.51, "O": 28.72, "Si": 23.73}, "method": "The learned potential PET-MAD-S 1.6 cooled 6 melts of about 98 atoms (starting temperature 3800 to 4300 K) at 84 to 95 K/ps, with its pressure corrected to DFT's, to 45% of their starting temperature, and then to 300 K in a few ps. r²SCAN+rVV10 then relaxed each glass's atoms and volume at 0 K. Springs kept the hot anions from pairing. So fast a quench leaves more disorder than a real glass has, and the composition may really crystallise or unmix. VASP then calculated the cells in r²SCAN+rVV10 at one k-point, without spin. A cell counts as relaxed if no force is over 0.15 eV/Å. A learned potential proposes how the ions follow a strain or a field, and directions in which it slides are pinned. That can leave one cell's modulus a fifth too high. The moduli are Voigt's averages, an upper bound. Neighbours are counted within 1.32 times the cation's usual distance to its three nearest anions, and their means are over the cations. The mean bond length averages each kind of bond's median. The formation energy is from the elements' crystals and molecules, whose runs had their own cutoff and k-meshes, with no correction. The electrons' responses are plain r²SCAN's. The spectrum is of independent electrons on a finer mesh, with the empty bands raised by HSE06's shift. Tauc's line is fitted where α is 30,000 to 200,000 per cm, and no gap is given where it ends well below the cells' lowest transitions. The index is at 633 nm, from ε∞ in a finite field, with that spectrum's dispersion.", "check_against_measurements": {"summary": "Against measurements on dense films and bulk glasses of oxides and oxynitrides, this method's mean error, and its root-mean-square error in a change, were: density 1% low and 5% (45 cases); Young's modulus 18% low and 21% (29 cases); index 1% high and 3% (34 cases); dielectric constant κ 3% low and 37% (76 cases); Tauc gap 13% low and 23% (31 cases, and 1 with no value). Over amorphous materials of all sorts, they were 1% high and 2% for 50 bond lengths, and 1% high and 13% for 53 coordination numbers. No formation energy or thermal conductivity was compared.", "properties": {"density": {"bar": "met", "least_change_taken_as_resolved": "12%"}, "Young's modulus": {"bar": "missed, with an error in a change of 21% (23% among films), against a bar of 11% and 64% for predicting no change", "least_change_taken_as_resolved": "26%"}, "refractive index": {"bar": "missed, with an error in a change of 4.1% among films, against a bar of 3.5% and 19% for predicting no change", "least_change_taken_as_resolved": "7%"}, "dielectric constant κ": {"bar": "missed, with an error in a change of 37% (45% among films), against a bar of 15% and 90% for predicting no change", "least_change_taken_as_resolved": "45%"}, "Tauc gap": {"bar": "missed, with an error in a change of 23%, against a bar of 9% and 39% for predicting no change", "least_change_taken_as_resolved": "26%"}, "mean bond length": {"bar": "missed, with an error in a change of 2.7% among films, against a bar of 2% and 22% for predicting no change", "least_change_taken_as_resolved": "4%"}, "mean coordination number": {"bar": "missed, with an error in a change of 13% (15% among films), against a bar of 10% and 69% for predicting no change", "least_change_taken_as_resolved": "17%"}}}, "density_g_per_cm3": {"mean": 2.894, "standard_error": 0.015, "cells": 6}, "youngs_modulus_gpa": {"mean": 152.958, "standard_error": 4.282, "cells": 6}, "refractive_index": {"mean": 1.802, "standard_error": 0.002, "cells": 4}, "static_dielectric_constant": {"mean": 8.585, "standard_error": 0.094, "cells": 4}, "tauc_gap_ev": {"mean": 4.709, "standard_error": 0.103, "cells": 4}, "mean_coordination": {"mean": 4.295, "standard_error": 0.025, "cells": 6}, "mean_bond_length_angstrom": {"mean": 1.887, "standard_error": 0.006, "cells": 6}, "formation_energy_ev_per_atom": {"mean": -2.061, "standard_error": 0.007, "cells": 6}, "reuss_lower_bound_on_youngs_modulus_gpa": 144.567, "neighbours": {"Mg": {"N": {"number": 2.145, "median_distance_angstrom": 2.121}, "O": {"number": 2.492, "median_distance_angstrom": 2.037}}, "N": {"Mg": {"number": 1.705, "median_distance_angstrom": 2.121}, "Si": {"number": 2.103, "median_distance_angstrom": 1.719}}, "O": {"Mg": {"number": 1.818, "median_distance_angstrom": 2.037}, "Si": {"number": 1.359, "median_distance_angstrom": 1.657}}, "Si": {"N": {"number": 2.343, "median_distance_angstrom": 1.719}, "O": {"number": 1.65, "median_distance_angstrom": 1.657}}}, "spectrum": {"note": "Near and below the gap it includes the defect states that so fast a quench leaves.", "photon_energy_ev": [3.7, 4.2, 4.7, 5.2, 5.7, 6.2, 6.7, 7.2, 7.7], "epsilon_2": [0.0, 0.013, 0.047, 0.134, 0.305, 0.525, 0.877, 1.314, 1.824]}, "notes_on_the_results": {"remarks": ["HSE06's highest filled and lowest empty levels at Γ, which may be a defect's, lie 3.91, 4.01, 4.30, 4.44 eV apart in the cells. It puts the six levels on each side of the gap 0.91 eV further apart, on average, than r²SCAN does.", "Tauc's line is fitted to the cells' mean r²SCAN spectrum of independent electrons, raised by that much, where α is 30,000 to 200,000 cm⁻¹. α first reaches 10,000 cm⁻¹ at 4.95 eV and 100,000 cm⁻¹ at 6.35 eV.", "The cells' own indices are 1.801, 1.806, 1.797, 1.802, and those cells' mean density is 2.878 g/cm³."]}, "run_times": ["melt and quench on the learned potential PET-MAD-S 1.6 (with VASP's single points, to correct its pressure), 6 runs (98 to 99 atoms): 3,791 to 6,927 s each on 4 vCPUs (AMD EPYC, Intel Xeon).", "r²SCAN+rVV10 relaxation in VASP, 6 runs (98 to 99 atoms): 298 to 521 s each on 16 vCPUs (AMD EPYC, Intel Xeon).", "r²SCAN response to a field in VASP, 4 runs (98 to 99 atoms): 690 to 934 s each on 16 vCPUs (AMD EPYC).", "r²SCAN+rVV10 force constants in VASP, 4 runs (98 to 99 atoms): 445 to 765 s each on 16 vCPUs (AMD EPYC, Intel Xeon).", "r²SCAN+rVV10 elastic constants in VASP, 6 runs (98 to 99 atoms): 471 to 917 s each on 16 vCPUs (AMD EPYC, Intel Xeon).", "HSE06 levels in VASP, 4 runs (98 to 99 atoms): 126 to 154 s each on 16 vCPUs (AMD EPYC).", "r²SCAN optical spectrum in VASP, 4 runs (98 to 99 atoms): 248 to 453 s each on 16 vCPUs (AMD EPYC, Intel Xeon)."]}